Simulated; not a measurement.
{"series": "Ions by the loss of Cl from MoClₙBr2, in the gas", "what_changes": "the number of Cl ligands, n", "about": "These values are gathered from the members' own records, and the series may have further members that aren't given here. A pair of members is compared in the methods that have both. The methods disagree on it if two put it in opposite orders, each by more than any stated margin, and it's otherwise too close to tell if one is within that margin. Signs are counted likewise. A percentage is null where the mean size is within the margin. Agreement between methods doesn't show that they're right.", "quantities": [{"quantity": "the threshold at 0 K of dissociative attachment, with the electron on what is lost, in eV", "methods_and_checks": ["A threshold is the least energy that an electron has to bring for the parts at rest, with no barrier or resonance calculated, and a negative one means that the step gives out energy. Single points in PySCF, in a triple-zeta basis with diffuse functions (quadruple zeta for CCSD(T)), on ωB97X-D3(BJ) structures, with a shared spin–orbit shift and, unless the value is vertical, zero-point energy. A member may never have been made. Each ion has the lowest form that any start reached. Other isomers weren't searched for, and may lie lower. Thresholds of attachment aren't checked against measurements."], "members": [{"member": "e⁻ + MoClBr2 → MoBr2 + Cl⁻", "ωB97M-V": 0.3, "PBE0-D3(BJ)": 0.4, "r²SCAN-D4": 0.45, "B2GP-PLYP-D3(BJ)": 0.47, "CCSD(T)": 0.37}, {"member": "e⁻ + MoCl2Br2 → MoClBr2 + Cl⁻", "ωB97M-V": -0.26, "PBE0-D3(BJ)": -0.06, "r²SCAN-D4": 0.12, "B2GP-PLYP-D3(BJ)": 0.05, "CCSD(T)": -0.14}, {"member": "e⁻ + MoCl3Br2 → MoCl2Br2 + Cl⁻", "ωB97M-V": -1.91, "PBE0-D3(BJ)": -1.67, "r²SCAN-D4": -1.52, "B2GP-PLYP-D3(BJ)": -1.46, "CCSD(T)": -1.66}], "agreement": {"margin": 0.05, "all methods": {"on_each_member's_sign": {"agree": 2, "disagree": 1}, "on_each_pair's_order": {"agree": 3, "disagree": 0}}, "PBE0-D3(BJ) against ωB97M-V": {"on_each_member's_sign": {"agree": 3, "disagree": 0}, "on_each_pair's_order": {"agree": 3, "disagree": 0}, "mean_difference": 0.18, "mean_absolute_difference_as_percent_of_the_mean_size": 21.9, "mean_absolute_difference_in_changes_between_members_as_percent_of_their_mean_size": 6.3}, "r²SCAN-D4 against ωB97M-V": {"on_each_member's_sign": {"agree": 2, "disagree": 1}, "on_each_pair's_order": {"agree": 3, "disagree": 0}, "mean_difference": 0.307, "mean_absolute_difference_as_percent_of_the_mean_size": 37.2, "mean_absolute_difference_in_changes_between_members_as_percent_of_their_mean_size": 10.9}, "B2GP-PLYP-D3(BJ) against ωB97M-V": {"on_each_member's_sign": {"agree": 2, "disagree": 0, "too_close_to_tell": 1}, "on_each_pair's_order": {"agree": 3, "disagree": 0}, "mean_difference": 0.31, "mean_absolute_difference_as_percent_of_the_mean_size": 37.7, "mean_absolute_difference_in_changes_between_members_as_percent_of_their_mean_size": 12.7}, "CCSD(T) against ωB97M-V": {"on_each_member's_sign": {"agree": 3, "disagree": 0}, "on_each_pair's_order": {"agree": 3, "disagree": 0}, "mean_difference": 0.147, "mean_absolute_difference_as_percent_of_the_mean_size": 17.8, "mean_absolute_difference_in_changes_between_members_as_percent_of_their_mean_size": 8.1}}}, {"quantity": "the threshold at 0 K of dissociative ionisation, in eV", "methods_and_checks": ["A threshold is the least energy that an electron has to bring for the parts at rest, with no barrier or resonance calculated, and a negative one means that the step gives out energy. Single points in PySCF, in a triple-zeta basis with diffuse functions (quadruple zeta for CCSD(T)), on ωB97X-D3(BJ) structures, with a shared spin–orbit shift and, unless the value is vertical, zero-point energy. A member may never have been made. Each ion has the lowest form that any start reached. Other isomers weren't searched for, and may lie lower. The check that follows covers only the members that are marked as within it. On 16 measured thresholds of dissociative ionisation (of halomethanes, three hydrides and three carbonyls), ωB97M-V is off by a mean of 0.25 eV (2.1%), which passes the limit of 3% that was set beforehand, as do its trends."], "members": [{"member": "e⁻ + MoClBr2 → MoBr2⁺ + Cl + 2 e⁻", "ωB97M-V": 12.43, "PBE0-D3(BJ)": 12.34, "r²SCAN-D4": 12.32, "B2GP-PLYP-D3(BJ)": 12.3, "CCSD(T)": 12.32}, {"member": "e⁻ + MoCl2Br2 → MoClBr2⁺ + Cl + 2 e⁻", "ωB97M-V": 12.24, "PBE0-D3(BJ)": 12.2, "r²SCAN-D4": 12.23, "B2GP-PLYP-D3(BJ)": 12.14, "CCSD(T)": 12.12}, {"member": "e⁻ + MoCl3Br2 → MoCl2Br2⁺ + Cl + 2 e⁻", "ωB97M-V": 10.47, "PBE0-D3(BJ)": 10.44, "r²SCAN-D4": 10.45, "B2GP-PLYP-D3(BJ)": 10.37, "CCSD(T)": 10.43}], "agreement": {"margin": 0.05, "all methods": {"on_each_member's_sign": {"agree": 3, "disagree": 0}, "on_each_pair's_order": {"agree": 3, "disagree": 0}}, "PBE0-D3(BJ) against ωB97M-V": {"on_each_member's_sign": {"agree": 3, "disagree": 0}, "on_each_pair's_order": {"agree": 3, "disagree": 0}, "mean_difference": -0.0533, "mean_absolute_difference_as_percent_of_the_mean_size": 0.5, "mean_absolute_difference_in_changes_between_members_as_percent_of_their_mean_size": 3.1}, "r²SCAN-D4 against ωB97M-V": {"on_each_member's_sign": {"agree": 3, "disagree": 0}, "on_each_pair's_order": {"agree": 3, "disagree": 0}, "mean_difference": -0.0467, "mean_absolute_difference_as_percent_of_the_mean_size": 0.4, "mean_absolute_difference_in_changes_between_members_as_percent_of_their_mean_size": 5.1}, "B2GP-PLYP-D3(BJ) against ωB97M-V": {"on_each_member's_sign": {"agree": 3, "disagree": 0}, "on_each_pair's_order": {"agree": 3, "disagree": 0}, "mean_difference": -0.11, "mean_absolute_difference_as_percent_of_the_mean_size": 0.9, "mean_absolute_difference_in_changes_between_members_as_percent_of_their_mean_size": 1.5}, "CCSD(T) against ωB97M-V": {"on_each_member's_sign": {"agree": 3, "disagree": 0}, "on_each_pair's_order": {"agree": 3, "disagree": 0}, "mean_difference": -0.09, "mean_absolute_difference_as_percent_of_the_mean_size": 0.8, "mean_absolute_difference_in_changes_between_members_as_percent_of_their_mean_size": 4.1}}}, {"quantity": "the threshold at 0 K of dissociative attachment, with the electron on what remains, in eV", "methods_and_checks": ["A threshold is the least energy that an electron has to bring for the parts at rest, with no barrier or resonance calculated, and a negative one means that the step gives out energy. Single points in PySCF, in a triple-zeta basis with diffuse functions (quadruple zeta for CCSD(T)), on ωB97X-D3(BJ) structures, with a shared spin–orbit shift and, unless the value is vertical, zero-point energy. A member may never have been made. Each ion has the lowest form that any start reached. Other isomers weren't searched for, and may lie lower. Thresholds of attachment aren't checked against measurements."], "members": [{"member": "e⁻ + MoClBr2 → MoBr2⁻ + Cl", "ωB97M-V": 1.3, "PBE0-D3(BJ)": 1.33, "r²SCAN-D4": 1.48, "B2GP-PLYP-D3(BJ)": 1.42, "CCSD(T)": 1.21}, {"member": "e⁻ + MoCl2Br2 → MoClBr2⁻ + Cl", "note": "CCSD(T) is unsure, since its triples move it by 0.63 eV for this value.", "ωB97M-V": 0.63, "PBE0-D3(BJ)": 0.91, "r²SCAN-D4": 1.23, "B2GP-PLYP-D3(BJ)": 1.03, "CCSD(T)": 0.73}, {"member": "e⁻ + MoCl3Br2 → MoCl2Br2⁻ + Cl", "note": "CCSD(T) is unsure, since its triples move it by 0.90 eV for this value.", "ωB97M-V": -1.33, "PBE0-D3(BJ)": -0.91, "r²SCAN-D4": -0.55, "B2GP-PLYP-D3(BJ)": -0.63, "CCSD(T)": -1.02}], "agreement": {"margin": 0.05, "all methods": {"on_each_member's_sign": {"agree": 3, "disagree": 0}, "on_each_pair's_order": {"agree": 3, "disagree": 0}}, "PBE0-D3(BJ) against ωB97M-V": {"on_each_member's_sign": {"agree": 3, "disagree": 0}, "on_each_pair's_order": {"agree": 3, "disagree": 0}, "mean_difference": 0.243, "mean_absolute_difference_as_percent_of_the_mean_size": 22.4, "mean_absolute_difference_in_changes_between_members_as_percent_of_their_mean_size": 14.8}, "r²SCAN-D4 against ωB97M-V": {"on_each_member's_sign": {"agree": 3, "disagree": 0}, "on_each_pair's_order": {"agree": 3, "disagree": 0}, "mean_difference": 0.52, "mean_absolute_difference_as_percent_of_the_mean_size": 47.9, "mean_absolute_difference_in_changes_between_members_as_percent_of_their_mean_size": 22.8}, "B2GP-PLYP-D3(BJ) against ωB97M-V": {"on_each_member's_sign": {"agree": 3, "disagree": 0}, "on_each_pair's_order": {"agree": 3, "disagree": 0}, "mean_difference": 0.407, "mean_absolute_difference_as_percent_of_the_mean_size": 37.4, "mean_absolute_difference_in_changes_between_members_as_percent_of_their_mean_size": 22.1}, "CCSD(T) against ωB97M-V": {"on_each_member's_sign": {"agree": 3, "disagree": 0}, "on_each_pair's_order": {"agree": 3, "disagree": 0}, "mean_difference": 0.107, "mean_absolute_difference_as_percent_of_the_mean_size": 15.3, "mean_absolute_difference_in_changes_between_members_as_percent_of_their_mean_size": 15.2}}}]}